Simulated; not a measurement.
{"formula": "CaRuPtGe2", "space_group": "I-4m2", "property": "electric field gradients and quadrupole couplings", "method": {"name": "r²SCAN", "program": "dft", "known_error": "These runs use's own PAW data, which differ from the ground state's."}, "notes": ["The gradients are for atoms at rest. Vzz is the tensor's principal value of largest size. A coupling is the size of eQVzz/h, for the isotope's tabulated quadrupole moment Q (Stone, IAEA, INDC(NDS)-0833, 2021).", "Spin–orbit coupling is left out, which can move the gradients at and beside Pt. In our tests it moved some heavy elements' by next to nothing, and Bi's in Bi₂Se₃ by over half.", "We haven't compared a gradient at Pt with measurement, so the known error doesn't cover it."], "caution": "Some of these results are doubtful; see the notes after them.", "values": {"sites": {"Ca": {"Vzz_1e21_V_per_m2": -1.96, "asymmetry": 0.0, "isotope": "43Ca", "quadrupole_coupling_size_MHz": 1.94, "highest_NQR_line_MHz": 0.415}, "Ru": {"Vzz_1e21_V_per_m2": -2.6, "asymmetry": 0.0, "isotope": "101Ru", "quadrupole_coupling_size_MHz": 29.0, "highest_NQR_line_MHz": 8.69}, "Pt": {"Vzz_1e21_V_per_m2": 10.6, "asymmetry": 0.0, "Vzz_axis": "along c"}, "Ge": {"Vzz_1e21_V_per_m2": -5.84, "asymmetry": 0.42, "isotope": "73Ge", "quadrupole_coupling_size_MHz": 27.7, "highest_NQR_line_MHz": 4.55}}}, "structure": {"cell": {"a": 4.165, "c": 10.466}, "sites": [["Ca", "2a", 0, 0, 0], ["Ru", "2c", 0, 0.5, 0.25], ["Pt", "2d", 0, 0.5, 0.75], ["Ge", "4e", 0, 0, 0.3756]], "relaxed_in": "r²SCAN", "starting_structure": "a calculated one from the Alexandria database"}, "ground_state": {"method": "r²SCAN", "program": "dft", "energy_above_hull_meV_per_atom": 0, "magnetic_order": "none"}, "notes_on_the_results": {"notes": ["By Löwdin's projections in the DFT code, Pt's d orbitals hold 8.96 electrons, and dxy + dx²−y² − (dxz + dyz)/2 − dz² is −0.11, with z along the axis of Vzz. These counts move charge from anions to cations, so they compare only between sites with like neighbours, and to about 0.03 electron. A positive imbalance makes Vzz more positive, but uneven p orbitals, which aren't counted, often outweigh it.", "The gradient at Pt is what is left of large parts that cancel.", "At Ca, Ru and Ge, a coarser mesh of k-points may change the gradient by up to a quarter, or by 0.04 × 10²¹ V/m² where it is small."]}, "run_times": {"this_property": ["r²SCAN single point with electric field gradients (5 atoms, 4,608 k-points): 2.4 min on 4 vCPUs (Intel Xeon).", "r²SCAN single point with electric field gradients on a coarser k-mesh as a check (5 atoms, 2,025 k-points): 29 s on 4 vCPUs (Intel Xeon).", "r²SCAN single point (5 atoms, 972 k-points): 21 s on 4 vCPUs (AMD EPYC).", "Together these used 13 vCPU-minutes."]}}